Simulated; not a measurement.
{"formula": "Rb2CuAuBr2Cl4", "space_group": "I4/mmm", "property": "Bader charges", "method": {"name": "r²SCAN+rVV10, with Bader's analysis of the density", "program": "our DFT code", "known_error": "In our tests on over 100 crystals, our DFT code's and VASP's mean charges of an element differed by 0.01 e in the median, and by about 0.3 e at most, in perchlorates, where our DFT code's match a calculation with all the electrons."}, "notes": ["A Bader charge is not an oxidation state: in a salt it's usually smaller, and in an alloy it also counts how the atoms share the space.", "Our own script averages the atoms' charges, and gives any maximum of the density on a bond between two like atoms of a non-metal or metalloid to those atoms.", "The values leave out spin–orbit coupling.", "The remaining notes are on the crystal's structure and ground state.", "r²SCAN binds monovalent Cu in halides too weakly against divalent Cu and the metal, by 0.3 to 0.5 eV for each Cu atom in our tests against measurement. So it makes the real CuCl, CuBr and CuI unstable, and halides with less Cu too stable.", "r²SCAN+rVV10 puts Cu's and Ag's filled d levels too high, so such a compound's gap is typically 1 to 2 eV too narrow, and can close."], "structure": {"cell": {"a": 7.037, "c": 10.911}, "sites": [["Rb", "4d", 0, 0.5, 0.25], ["Cu", "2a", 0, 0, 0], ["Au", "2b", 0, 0, 0.5], ["Br", "4e", 0, 0, 0.2138], ["Cl", "8h", 0.262, 0.262, 0]], "relaxed_in": "r²SCAN+rVV10", "starting_structure": "a calculated one from the Open Quantum Materials Database"}, "values": {"mean_charges_e": {"Rb": 0.88, "Cu": 0.76, "Au": 0.72, "Br": -0.59, "Cl": -0.52}, "mean_basin_volumes_Å3": {"Rb": 28.4, "Cu": 11.9, "Au": 18.8, "Br": 34.3, "Cl": 28.5}}, "ground_state": {"method": "r²SCAN+rVV10", "program": "our DFT code", "energy_above_hull_meV_per_atom": 30, "magnetic_order": "none"}, "run_times": {"this_property": ["Our DFT code, r²SCAN+rVV10 single point with Bader charges (10 atoms, 144 k-points): 39 s on 4 vCPUs (Intel Xeon)."]}}